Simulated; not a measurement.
{"material": "amorphous Si₀.₉Al₀.₁O₁.₁₉N₀.₅₁ on GaN", "family": "amorphous insulators on GaN and silicon carbide", "design": {"channel": "GaN", "host": "Si", "guest": "Al", "share": 0.1, "nitrogen": 0.3}, "what": "one cell of amorphous Si₀.₉Al₀.₁O₁.₁₉N₀.₅₁", "formula": "Al5N23O53Si40", "method": "Quenched from the melt with the learned potential PET-MAD, which also gave the vibrations, and relaxed with its cell in r²SCAN (our DFT code). The gap with vibrations is from one snapshot, so its difference from the gap at rest is noisy. A gap is at Γ. It passes over one filled level for every 20 anions, and up to as many empty ones that are spread over fewer than ten atoms. The optical permittivity is from r²SCAN in VASP.", "check_against_measurements": {"summary": "Barriers for holes were compared with 18 photoemission values from three groups, mostly of simple oxides on GaN. A change of insulator within one group's values was 0.63 eV off, against 1.03 eV for predicting no change, but among the metal oxides alone it was hardly better than predicting no change. Barriers for electrons failed the same check (1.6 eV off, no better than no change), and oxynitrides, the interface's own dipole and the other properties are unchecked.", "properties": {"barrier for holes": {"bar": "missed, with an error in a change of 0.63 eV, where 0.5 was allowed and predicting no change gives 1.03", "least_change_taken_as_resolved": "0.65 eV"}}, "failed": {"barrier for electrons": "an error in a change of 1.63 eV, against a bar of 0.50 and 1.60 for predicting no change"}}, "known_limit": "Against 12 measured cases on GaN and SiC, ten of this method's conduction edges were within about 0.8 eV, as often high as low. MgO's was about 3 eV too low, and that of an oxide of Al and Ti 1.5 eV too high. So a change in the barrier for electrons between insulators was no better than predicting none.", "caveats": ["By our own rule, a cell is partly crystallised if its cations' strongest Bragg peak is over half a perfect crystal's. Glassy ones have 0.15 to 0.4 of it, and some lie between.", "The hybrid's gaps of these glasses can miss those of real films by about 2 eV either way. Silica's is 9.9 eV against a measured 8.9 (Afanas'ev and Stesmans, 2000), and MgO's barriers on GaN are 2.3 eV for holes and 0.1 for electrons, against a measured 1.2 and 2.8 (Supardan and colleagues, 2019)."], "quench_ps": 13.8, "partly_crystallised": false, "density_g_cm3": 2.513, "optical_permittivity_zz": 2.656, "gap_ev": {"r2scan": 4.644, "hse06": 5.647, "dielectric_dependent_pbe0": 7.6, "dielectric_dependent_pbe0_with_vibrations": 7.307}, "cations": {"Al": {"anions_around": 4.2, "median_bond_angstrom": 1.841}, "Si": {"anions_around": 4.025, "median_bond_angstrom": 1.661}}, "largest_force_left_ev_angstrom": 0.038, "structure_from_learned_potential": {"lattice_angstrom": [[11.739, 0.0, 0.0], [0.0, 11.739, 0.0], [0.0, 0.0, 11.739]], "sites_fractional": [["O", 0.1504, 0.6474, 0.4482], ["Si", 0.1257, 0.1417, 0.8866], ["Si", 0.0645, 0.9788, 0.6934], ["Al", 0.0453, 0.6381, 0.9421], ["Si", 0.2953, 0.7279, 0.9665], ["O", 0.2749, 0.2098, 0.0856], ["O", 0.4041, 0.364, 0.3678], ["O", 0.8714, 0.355, 0.9851], ["O", 0.2181, 0.2253, 0.8292], ["Si", 0.873, 0.5414, 0.3789], ["N", 0.9496, 0.9646, 0.5982], ["Si", 0.1522, 0.3603, 0.2283], ["O", 0.0488, 0.0664, 0.7978], ["N", 0.6707, 0.8338, 0.2769], ["Si", 0.8839, 0.2162, 0.9252], ["Si", 0.7852, 0.511, 0.7401], ["O", 0.9868, 0.6519, 0.0729], ["Si", 0.3203, 0.4668, 0.4056], ["N", 0.7094, 0.6006, 0.6514], ["Si", 0.4126, 0.7097, 0.3203], ["N", 0.7889, 0.4331, 0.3492], ["N", 0.1802, 0.4476, 0.3478], ["N", 0.1986, 0.0154, 0.1969], ["O", 0.6889, 0.5009, 0.0425], ["O", 0.3521, 0.9109, 0.55], ["N", 0.9805, 0.5844, 0.2887], ["Si", 0.52, 0.0091, 0.1405], ["O", 0.7634, 0.5567, 0.8656], ["Si", 0.6784, 0.1453, 0.0078], ["N", 0.3053, 0.486, 0.5508], ["O", 0.6147, 0.1095, 0.1264], ["O", 0.6004, 0.4714, 0.4873], ["Si", 0.2675, 0.073, 0.0818], ["O", 0.9752, 0.2746, 0.5059], ["O", 0.1676, 0.7167, 0.924], ["O", 0.5634, 0.8923, 0.0827], ["N", 0.0276, 0.2311, 0.9475], ["O", 0.5634, 0.4894, 0.2653], ["Si", 0.0783, 0.5397, 0.3806], ["Si", 0.6559, 0.73, 0.6972], ["O", 0.4925, 0.951, 0.7889], ["O", 0.8777, 0.7787, 0.2226], ["Si", 0.4801, 0.8523, 0.5428], ["Si", 0.2359, 0.9735, 0.5125], ["Si", 0.5339, 0.0789, 0.8179], ["O", 0.1922, 0.0495, 0.9674], ["Al", 0.1724, 0.5538, 0.5875], ["Al", 0.6633, 0.5279, 0.3664], ["Si", 0.9971, 0.9501, 0.4595], ["O", 0.8345, 0.2212, 0.7985], ["O", 0.3996, 0.0355, 0.0806], ["O", 0.4231, 0.152, 0.8611], ["O", 0.3842, 0.7732, 0.8688], ["Si", 0.8639, 0.8445, 0.5871], ["O", 0.2491, 0.0698, 0.4135], ["N", 0.519, 0.7761, 0.6579], ["Si", 0.0448, 0.4876, 0.7606], ["Si", 0.9798, 0.208, 0.3792], ["O", 0.5287, 0.5428, 0.9111], ["O", 0.9533, 0.7007, 0.8409], ["N", 0.4905, 0.7778, 0.4171], ["N", 0.912, 0.4511, 0.7017], ["Si", 0.5155, 0.3617, 0.2808], ["Si", 0.1625, 0.7694, 0.3736], ["O", 0.4828, 0.7189, 0.2027], ["Si", 0.9875, 0.6977, 0.1977], ["Si", 0.792, 0.775, 0.3287], ["N", 0.9793, 0.5025, 0.4811], ["N", 0.019, 0.0652, 0.3797], ["O", 0.8724, 0.8583, 0.4367], ["O", 0.3644, 0.5864, 0.3505], ["Si", 0.6503, 0.6093, 0.9455], ["O", 0.0559, 0.3887, 0.1285], ["Si", 0.0264, 0.7293, 0.7299], ["O", 0.2931, 0.7931, 0.3181], ["Si", 0.7531, 0.3088, 0.2919], ["Si", 0.5993, 0.7783, 0.1499], ["N", 0.6626, 0.2793, 0.9469], ["O", 0.62, 0.2798, 0.3269], ["O", 0.3261, 0.52, 0.7896], ["O", 0.6935, 0.3978, 0.7035], ["O", 0.2974, 0.8141, 0.0735], ["Si", 0.35, 0.2659, 0.8384], ["O", 0.0931, 0.8509, 0.7347], ["Si", 0.3953, 0.5098, 0.9133], ["Al", 0.69, 0.2619, 0.7872], ["O", 0.8532, 0.2169, 0.3254], ["Si", 0.9784, 0.3946, 0.5778], ["N", 0.3714, 0.3662, 0.9475], ["Si", 0.1529, 0.0928, 0.3119], ["O", 0.7415, 0.8311, 0.6422], ["O", 0.659, 0.6974, 0.0597], ["N", 0.7711, 0.6471, 0.3896], ["O", 0.4996, 0.5029, 0.6767], ["Si", 0.7298, 0.3746, 0.0335], ["O", 0.1723, 0.0292, 0.6216], ["O", 0.3366, 0.5981, 0.0014], ["Si", 0.5661, 0.8937, 0.3604], ["O", 0.6247, 0.0554, 0.9191], ["O", 0.4708, 0.3119, 0.1582], ["O", 0.941, 0.7365, 0.6183], ["N", 0.6224, 0.7344, 0.8397], ["Si", 0.3732, 0.4539, 0.6758], ["N", 0.1012, 0.7724, 0.2449], ["O", 0.378, 0.3208, 0.7139], ["N", 0.1054, 0.6113, 0.7082], ["Al", 0.2169, 0.8587, 0.184], ["O", 0.5987, 0.1613, 0.7282], ["O", 0.819, 0.1275, 0.0094], ["Si", 0.0185, 0.372, 0.9952], ["O", 0.4997, 0.9826, 0.2764], ["O", 0.5757, 0.947, 0.4898], ["O", 0.7481, 0.3124, 0.1545], ["Si", 0.499, 0.8113, 0.8037], ["O", 0.269, 0.3982, 0.1635], ["Si", 0.3544, 0.323, 0.0856], ["Si", 0.6184, 0.4921, 0.617], ["N", 0.1289, 0.8791, 0.4599], ["O", 0.1035, 0.407, 0.649], ["N", 0.057, 0.4775, 0.9038], ["N", 0.1054, 0.2338, 0.2934]]}, "structure_after_r2scan": {"lattice_angstrom": [[11.775, -0.048, -0.173], [-0.048, 11.642, 0.023], [-0.173, 0.023, 11.709]], "sites_fractional": [["O", 0.1517, 0.6475, 0.4431], ["Si", 0.1237, 0.143, 0.8859], ["Si", 0.0682, 0.9791, 0.6911], ["Al", 0.0446, 0.6387, 0.942], ["Si", 0.2986, 0.7273, 0.9661], ["O", 0.2662, 0.2126, 0.0866], ["O", 0.4058, 0.364, 0.3712], ["O", 0.8718, 0.3541, 0.9871], ["O", 0.2154, 0.2283, 0.8309], ["Si", 0.876, 0.5407, 0.3818], ["N", 0.9531, 0.9648, 0.5942], ["Si", 0.1548, 0.3598, 0.2255], ["O", 0.0489, 0.068, 0.7931], ["N", 0.6697, 0.8353, 0.2783], ["Si", 0.8817, 0.2142, 0.9275], ["Si", 0.7849, 0.5113, 0.7392], ["O", 0.981, 0.6557, 0.0682], ["Si", 0.321, 0.4661, 0.4078], ["N", 0.7073, 0.6021, 0.6509], ["Si", 0.4126, 0.7108, 0.321], ["N", 0.7911, 0.4284, 0.3628], ["N", 0.1828, 0.4481, 0.3434], ["N", 0.1978, 0.0143, 0.1958], ["O", 0.699, 0.5063, 0.0445], ["O", 0.3553, 0.9136, 0.5497], ["N", 0.9768, 0.5817, 0.2856], ["Si", 0.5186, 0.0132, 0.1417], ["O", 0.7648, 0.556, 0.8649], ["Si", 0.6783, 0.146, 0.0097], ["N", 0.2974, 0.4836, 0.5515], ["O", 0.6168, 0.1111, 0.1279], ["O", 0.5978, 0.47, 0.4876], ["Si", 0.2647, 0.0743, 0.0825], ["O", 0.976, 0.2702, 0.5038], ["O", 0.1698, 0.7125, 0.9242], ["O", 0.5566, 0.8946, 0.0837], ["N", 0.0258, 0.2299, 0.9474], ["O", 0.5665, 0.486, 0.2651], ["Si", 0.0809, 0.5385, 0.3736], ["Si", 0.6586, 0.7324, 0.6983], ["O", 0.4891, 0.9506, 0.7886], ["O", 0.8743, 0.7777, 0.2217], ["Si", 0.4827, 0.8566, 0.5428], ["Si", 0.2379, 0.9751, 0.5123], ["Si", 0.5295, 0.0796, 0.8185], ["O", 0.1899, 0.0482, 0.9661], ["Al", 0.1608, 0.5456, 0.5821], ["Al", 0.6656, 0.5248, 0.3703], ["Si", 0.999, 0.9479, 0.4569], ["O", 0.8294, 0.2186, 0.8004], ["O", 0.3981, 0.0439, 0.0824], ["O", 0.4201, 0.1509, 0.8624], ["O", 0.3875, 0.771, 0.8691], ["Si", 0.8656, 0.845, 0.5852], ["O", 0.2497, 0.0727, 0.4136], ["N", 0.522, 0.7789, 0.6584], ["Si", 0.0437, 0.4863, 0.7601], ["Si", 0.9811, 0.2055, 0.3757], ["O", 0.5321, 0.5417, 0.9123], ["O", 0.9554, 0.698, 0.8343], ["N", 0.4917, 0.7812, 0.4178], ["N", 0.9094, 0.4507, 0.6972], ["Si", 0.5153, 0.3589, 0.2849], ["Si", 0.1635, 0.77, 0.3702], ["O", 0.4808, 0.7188, 0.204], ["Si", 0.9829, 0.6976, 0.1948], ["Si", 0.7916, 0.7743, 0.3276], ["N", 0.9912, 0.5003, 0.4815], ["N", 0.0202, 0.0627, 0.3756], ["O", 0.8716, 0.8583, 0.434], ["O", 0.3676, 0.5865, 0.3545], ["Si", 0.6537, 0.6112, 0.946], ["O", 0.056, 0.3909, 0.1276], ["Si", 0.0298, 0.7269, 0.7259], ["O", 0.293, 0.7927, 0.3159], ["Si", 0.7531, 0.307, 0.2962], ["Si", 0.5952, 0.7799, 0.151], ["N", 0.6635, 0.2811, 0.9486], ["O", 0.6212, 0.2762, 0.3298], ["O", 0.3283, 0.5226, 0.7911], ["O", 0.6899, 0.3979, 0.7041], ["O", 0.2983, 0.8162, 0.0719], ["Si", 0.3482, 0.2665, 0.84], ["O", 0.0957, 0.8503, 0.7344], ["Si", 0.3987, 0.5104, 0.9155], ["Al", 0.6863, 0.2623, 0.7883], ["O", 0.8528, 0.2122, 0.3235], ["Si", 0.9776, 0.3894, 0.5777], ["N", 0.3723, 0.3662, 0.9501], ["Si", 0.1527, 0.0919, 0.3095], ["O", 0.7459, 0.8324, 0.6428], ["O", 0.6543, 0.7006, 0.0613], ["N", 0.7738, 0.6454, 0.3899], ["O", 0.496, 0.5065, 0.6732], ["Si", 0.733, 0.3772, 0.0354], ["O", 0.1761, 0.029, 0.6214], ["O", 0.343, 0.5986, 0.0043], ["Si", 0.5683, 0.8967, 0.3621], ["O", 0.6229, 0.0558, 0.9202], ["O", 0.4666, 0.3051, 0.164], ["O", 0.9426, 0.7351, 0.6127], ["N", 0.6258, 0.7345, 0.8407], ["Si", 0.3699, 0.4561, 0.6771], ["N", 0.0998, 0.7712, 0.2407], ["O", 0.3765, 0.3221, 0.7165], ["N", 0.1065, 0.6082, 0.7055], ["Al", 0.2154, 0.857, 0.1797], ["O", 0.5919, 0.1627, 0.7289], ["O", 0.8181, 0.1265, 0.0137], ["Si", 0.0177, 0.3719, 0.9945], ["O", 0.5021, 0.987, 0.2777], ["O", 0.5792, 0.9511, 0.4916], ["O", 0.7496, 0.318, 0.1588], ["Si", 0.5009, 0.8104, 0.804], ["O", 0.2701, 0.402, 0.1625], ["Si", 0.3519, 0.3232, 0.0874], ["Si", 0.6143, 0.4933, 0.6178], ["N", 0.1312, 0.8788, 0.4578], ["O", 0.1003, 0.3995, 0.6557], ["N", 0.0552, 0.4779, 0.9038], ["N", 0.1052, 0.2335, 0.2913]]}, "run_times": ["r²SCAN and HSE06 on the channel's crystal in our DFT code (4 atoms): 11 s on 16 vCPUs (Intel Xeon).", "melt, quench and vibrations of the glass with PET-MAD, 6 runs (121 atoms): 1,968 to 2,342 s each on 4 vCPUs (AMD EPYC).", "r²SCAN relaxation of the glass in our DFT code, 6 runs (121 atoms): 79 to 375 s each on 16 vCPUs (AMD EPYC, Intel Xeon).", "levels of the glass in our DFT code, once with HSE06 and twice with dielectric-dependent PBE0, 6 runs (121 atoms): 205 to 461 s each on 16 vCPUs (AMD EPYC, Intel Xeon).", "melt and quench of the insulator on the channel with PET-MAD, 10 runs (305 atoms): 994 to 2,190 s each on 16 vCPUs (AMD EPYC, Intel Xeon).", "r²SCAN relaxation of the stack in our DFT code, 10 runs (395 atoms): 376 to 1,124 s each on 16 vCPUs (AMD EPYC, Intel Xeon)."]}